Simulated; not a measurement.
{"what": "The least recoil energy that knocks SiBr off a surface, as in sputtering and in the ion step of plasma atomic layer etching", "surface": "bare Si(100), with buckled dimers (p(2×2)), then modified (added HBr: 2 in the cell, or 1.7 per nm²)", "kick": "It's given to the group SiBr, led by its Si, along the outward normal. All its atoms get the same velocity, whereas a real collision usually hits one. Of a recoil of the Si alone, only 26% would be the motion of the group as a whole, so its threshold could be quite different.", "series": "Other records change the material, its ending, the modifier, its coverage, the kicked atoms or the angle.", "method": "Born–Oppenheimer molecular dynamics in plane-wave PAW DFT, with r²SCAN in VASP, a cutoff of 400 eV and no dipole correction. It has a shifted 2×2 mesh, Gaussian smearing of 0.08 eV, whose free energy it follows, and the PAW files Br, H and Si.", "search": "The kicked atoms are given one common velocity, and the rest start still, at 0 K. Velocity Verlet moves them on VASP's forces, with no thermostat and a time step that keeps each move under about 0.1 Å. As bonds stretch, the electrons are solved again from spin-polarised starts, and a lower state is taken. A trial near the threshold then goes back to about where that state became the lower. The energy that it still gains is added to the outward motion of the kicked atoms and their ligands. A trial ends once the leading atom has turned back, or has come clear, with whatever it carries, by 2.5 Å more than the covalent radii's sum and at least 4 Å, or by 0.8 Å less once it's over the whole slab and pulled by under 0.2 eV/Å. One that does neither in 1.6 ps or 700 steps, or that nears the slab's next image, counts as not leaving. One that is clear counts as leaving if it has energy to spare. That is its kinetic energy along the normal, less the binding that remains and the numerical drift of the total energy, of which a hot molecule, or one with atoms that weren't kicked, is charged only its rise's share. The binding comes from the slab and the fragment calculated apart, each neutral and as it stands. Kicks are tried until one that takes it off and one that doesn't lie within 6%. That assumes that a stronger kick never does less, which can fail where the atom runs into others or can take them with it. Where that seemed likely, a weaker kick was tried too.", "limits": "This is one site and one direction, and counts only the first flight. What leaves is taken to be neutral, and the electrons stay in their lowest state that was found. Their total spin is free to change, which a real flight may be too quick for, and would then cost more. There are no vibrations, which would spread the threshold, and no spin–orbit coupling, which would lower it for a heavy open-shell atom. It isn't the ion energy at which sputtering begins, since an ion passes on only part of its energy, and that has to be turned outwards.", "check_against_measurements": "Three thresholds in r²SCAN were checked against electron-beam damage. A threshold's largest part is the energy to free an atom, which was checked by 24 elements' cohesive energies, without zero-point or spin–orbit terms. In r²SCAN those are a mean of 0.36 eV (6%) off, and the differences between elements 0.51 eV (25%), of which 94% have the right sign. The three thresholds meet the marks that were set beforehand, but those differences miss theirs, of 20%, so a comparison between elemental solids is rough. Si's own cohesive energy is 4.67 eV, 0.2% over its sublimation enthalpy at 298 K (CODATA, 1989). Its bonds to other elements weren't checked.", "slab": "Br₂H₁₈Si₅₆, over 118 Å². The slab was cut from the bulk crystal, with 7 atomic layers and an H-capped back. The lowest 2 layers and their H are held. Of the surface before its modification: The p(2×2) buckling stands in for the real face's closely related c(4×2). The modified layer is the lowest, in r²SCAN+rVV10 in our DFT code, of those that learned potentials proposed after 4,446 trial structures. A plasma leaves a layer that is less ordered, and often thicker. Its lattice is r²SCAN+rVV10's, from our DFT code. Its free atoms were relaxed in r²SCAN in VASP, to a largest force of 0.03 eV/Å.", "threshold_in_r²SCAN": {"eV": 18.4, "between_eV": [17.88, 18.89], "found": "as the middle of those two kicks, to within 2.7%", "the_Si_leaves_just_above_it_as": "SiBr, so stretched that it may come apart", "ratio_to_the_frozen_removal_energy": 2.89}, "doubts": ["Some of these results are doubtful; see the notes after them."], "the_kicked_atoms": {"about": "In r²SCAN, before the kick. Bonds are judged by distance, up to 1.25 times the covalent radii's sum, but none is counted between a compound's cations, and only one for an H on a non-metal. Bader's charges scatter by about 0.1 e between like atoms, and divide a bond between the host's own atoms unreliably.", "kicked_mass_Da": 108.0, "depth_of_the_Si_under_the_highest_atom_Å": 2.08, "bonds_to_the_rest_Å": {"Si–Si": [2.35, 2.36, 2.41]}, "bonds_within_the_group_Å": {"Si–Br": [2.25]}, "Bader_charges_e": {"the_kicked_Si": 0.51, "the_whole_group": -0.16, "mean_of_the_atoms_that_hold_it": {"Si": 0.25}}, "the_slab's_gap_on_these_k_points_eV": 0.78}, "frozen_removal_energy": {"about": "The energy to take the kicked atoms far away with every atom frozen, theirs and the slab's, as single points on the r²SCAN structure. The slab and the free atoms are each neutral, and each the lowest that a few starting spins led to. The other methods start from r²SCAN's electronic states, and only rVV10 has long-range dispersion. Nothing relaxes, so it's more than a desorption energy.", "eV": {"r²SCAN": 6.35, "r²SCAN+rVV10": 6.6, "PBEsol": 6.34, "RPBE": 5.56, "HSE06": 6.42}, "the_methods": "agree that it costs energy", "spread_eV": 1.04, "spread_%_of_r²SCAN's": 16.3, "moments_in_r²SCAN_μB": {"free SiBr": 1, "the slab that is left": 1.0}}, "trials_in_r²SCAN": [{"kick_eV": 9.193, "outcome": "the Si turned back", "kicked_atoms_that_tore_off_the_Si": ["Br"], "after_fs": 84, "steps_calculated": 39, "highest_rise_of_the_group's_centre_Å": 2.36, "gained_by_changes_of_spin_state_eV": 0.01, "drift_of_the_total_energy_%_of_the_kick": 0.4}, {"kick_eV": 11.49, "outcome": "the Si turned back", "kicked_atoms_that_tore_off_the_Si": ["Br"], "after_fs": 80, "steps_calculated": 46, "highest_rise_of_the_group's_centre_Å": 2.63, "gained_by_changes_of_spin_state_eV": 0.01, "drift_of_the_total_energy_%_of_the_kick": 0.3}, {"kick_eV": 14.36, "outcome": "the Si turned back", "kicked_atoms_that_tore_off_the_Si": ["Br"], "after_fs": 83, "steps_calculated": 54, "highest_rise_of_the_group's_centre_Å": 3.16, "gained_by_changes_of_spin_state_eV": 0.01, "drift_of_the_total_energy_%_of_the_kick": 0.3}, {"kick_eV": 17.88, "outcome": "Si comes clear, but would fall back", "kicked_atoms_that_tore_off_the_Si": ["Br"], "others_that_flew_clear_and_were_taken_out": ["Br, with 6.13 eV along the normal"], "after_fs": 250, "steps_calculated": 123, "highest_rise_of_the_group's_centre_Å": 4.74, "kinetic_energy_along_the_normal_eV": 0.0, "binding_that_remains_eV": 0.12, "spare_eV": -0.15, "gained_by_changes_of_spin_state_eV": 0.02, "drift_of_the_total_energy_%_of_the_kick": 0.2}, {"kick_eV": 18.89, "outcome": "SiBr leaves, and is so stretched that it may come apart", "after_fs": 125, "steps_calculated": 70, "highest_rise_of_the_group's_centre_Å": 5.62, "kinetic_energy_along_the_normal_eV": 8.18, "binding_that_remains_eV": 0.21, "spare_eV": 7.89, "gained_by_changes_of_spin_state_eV": 0.04, "drift_of_the_total_energy_%_of_the_kick": 0.4}, {"kick_eV": 19.95, "outcome": "SiBr leaves", "after_fs": 108, "steps_calculated": 62, "highest_rise_of_the_group's_centre_Å": 5.18, "kinetic_energy_along_the_normal_eV": 9.71, "binding_that_remains_eV": 0.21, "spare_eV": 9.43, "gained_by_changes_of_spin_state_eV": 0.02, "drift_of_the_total_energy_%_of_the_kick": 0.4}, {"kick_eV": 22.26, "outcome": "SiBr leaves", "after_fs": 92, "steps_calculated": 58, "highest_rise_of_the_group's_centre_Å": 4.89, "kinetic_energy_along_the_normal_eV": 12.71, "binding_that_remains_eV": 0.17, "spare_eV": 12.46, "gained_by_changes_of_spin_state_eV": 0.03, "drift_of_the_total_energy_%_of_the_kick": 0.3}], "the_slowest_flight_that_left": {"about": "In r²SCAN, after the kick of 18.89 eV. The rise, the kinetic energy and the pull are along the normal, for the centre of mass of the kicked atoms with any ligands that hung on them, less any that have broken away. Their moment is that within the PAW spheres, which hold only part of it.", "columns": ["fs", "rise_Å", "kinetic_energy_eV", "the_cell's_potential_energy_eV", "pull_back_eV_per_Å", "moment_μB"], "rows": [[9.06, 0.52, 17.93, 0.92, 3.36, 0.0], [18.48, 1.04, 15.82, 2.65, 4.48, 0.0], [28.14, 1.53, 13.68, 4.29, 3.77, 0.0], [38.13, 2.02, 12.37, 5.46, 2.01, 0.0], [50.23, 2.57, 11.37, 6.38, 1.77, 0.0], [61.07, 3.05, 10.5, 7.25, 1.81, 0.0], [72.46, 3.53, 9.67, 8.19, 1.61, 0.0], [84.42, 4.02, 9.07, 8.91, 1.07, 0.13], [96.98, 4.52, 8.63, 9.47, 0.7, 0.15], [110.08, 5.03, 8.35, 9.8, 0.42, 0.16], [123.28, 5.54, 8.2, 9.89, 0.22, 0.17]], "hardest_pull_eV_per_Å": 4.48, "at_a_rise_of_Å": 1.12, "as_SiBr_comes_clear": {"angle_from_the_normal_deg": 8, "kinetic_energy_of_its_sideways_motion_eV": 0.16, "kinetic_energy_of_its_rotation_and_vibration_eV": 0.03, "kinetic_energy_of_the_slab_eV": 0.71, "largest_move_of_an_atom_of_the_slab_Å": 1.25}}, "tests_of_the_method": {"The frozen removal energy in r²SCAN on a Γ-centred 3×3 mesh": {"eV": 6.35, "difference_eV": 0.0, "difference_%": 0.0}}, "structure": {"about": "In Å, with atoms counted from 0.", "cell": [[10.872, 0.0, 0.0], [0.0, 10.872, 0.0], [0.0, 0.0, 25.0]], "symbols": ["Si", "Si", "Si", "Si", "Si", "Si", "Si", "Si", "Si", "Si", "Si", "Si", "Si", "Si", "Si", "Si", "H", "H", "H", "H", "H", "H", "H", "H", "H", "H", "H", "H", "H", "H", "H", "H", "Si", "Si", "Si", "Si", "Si", "Si", "Si", "Si", "Si", "Si", "Si", "Si", "Si", "Si", "Si", "Si", "Si", "Si", "Si", "Si", "Si", "Si", "Si", "Si", "Si", "Si", "Si", "Si", "Si", "Si", "Si", "Si", "Si", "Si", "Si", "Si", "Si", "Si", "Si", "Si", "H", "Br", "Br", "H"], "positions": [[5.436, 5.436, 2.928], [8.154, 8.154, 2.928], [5.436, 0.0, 2.928], [8.154, 2.718, 2.928], [0.0, 5.436, 2.928], [2.718, 8.154, 2.928], [0.0, 0.0, 2.928], [2.718, 2.718, 2.928], [9.513, 6.795, 4.287], [1.359, 9.513, 4.287], [9.513, 1.359, 4.287], [1.359, 4.077, 4.287], [4.077, 6.795, 4.287], [6.795, 9.513, 4.287], [4.077, 1.359, 4.287], [6.795, 4.077, 4.287], [4.622, 4.638, 2.007], [6.25, 6.233, 2.007], [7.356, 7.339, 2.007], [8.951, 8.968, 2.007], [4.644, 10.056, 2.0], [6.227, 0.815, 2.0], [7.338, 1.927, 2.0], [8.969, 3.509, 2.0], [0.791, 6.251, 2.0], [10.08, 4.62, 2.0], [3.533, 8.945, 2.0], [1.903, 7.362, 2.0], [0.814, 0.798, 2.007], [10.057, 10.074, 2.007], [1.92, 1.904, 2.007], [3.515, 3.532, 2.007], [8.189, 5.404, 5.646], [0.024, 8.131, 5.642], [8.124, 0.035, 5.642], [10.848, 2.741, 5.642], [2.683, 5.467, 5.646], [5.422, 8.166, 5.646], [2.747, 10.837, 5.642], [5.449, 2.705, 5.646], [1.345, 6.797, 7.099], [4.082, 9.494, 7.088], [1.359, 1.346, 6.901], [4.059, 4.086, 6.92], [6.812, 6.785, 6.92], [9.513, 9.526, 6.9], [6.789, 1.377, 7.088], [9.526, 4.075, 7.099], [0.0, 5.436, 8.52], [2.726, 8.141, 8.501], [0.0, 0.0, 8.225], [2.687, 2.726, 8.227], [5.436, 5.435, 8.252], [8.185, 8.146, 8.225], [5.436, 10.872, 8.473], [8.146, 2.73, 8.5], [4.066, 6.638, 9.787], [6.894, 9.467, 9.718], [3.977, 1.404, 9.72], [6.805, 4.231, 9.787], [9.386, 6.833, 9.756], [1.291, 9.593, 9.718], [9.58, 1.279, 9.718], [1.486, 4.039, 9.757], [3.122, 4.989, 11.21], [6.145, 7.4, 10.5], [2.183, 0.516, 10.963], [4.727, 3.47, 10.503], [7.75, 5.881, 11.207], [10.374, 8.635, 10.91], [8.688, 10.355, 10.962], [0.497, 2.237, 10.909], [2.563, 0.162, 12.357], [-0.127, 2.796, 12.994], [11.0, 8.074, 12.993], [8.305, 10.713, 12.354]], "held_atoms": [0, 1, 2, 3, 4, 5, 6, 7, 8, 9, 10, 11, 12, 13, 14, 15, 16, 17, 18, 19, 20, 21, 22, 23, 24, 25, 26, 27, 28, 29, 30, 31], "kicked_atoms": [69, 74], "direction_of_the_kick": [0, 0, 1], "moves_of_over_0.2_Å_by_the_end_of_the_trial_at_18.89_eV": {"Si 42": [-0.08, -0.13, 0.18], "Si 50": [-0.07, -0.15, 0.3], "Si 53": [0.01, 0.13, 0.27], "Si 54": [0.1, -0.06, 0.16], "Si 55": [0.12, -0.15, 0.13], "Si 57": [0.22, 0.21, 0.36], "Si 60": [0.4, 0.18, 0.11], "Si 61": [-0.23, -0.36, 0.3], "Si 62": [-0.09, -0.22, 0.31], "Si 65": [-0.06, 0.29, 0.1], "Si 66": [-0.16, -0.22, 0.12], "Si 68": [0.06, 0.23, -0.36], "Si 69": [-0.15, -0.11, 4.47], "Si 70": [-0.18, 0.27, 0.84], "Br 74": [-0.32, 0.33, 6.03], "H 75": [-0.81, 0.94, -0.1]}}, "notes_on_the_results": {"doubts": ["A kick of 9.193 eV already tears Br off the Si, which stays. So the kick that the Si needs doesn't show how strongly it's held."]}, "run_times": ["r²SCAN relaxation in VASP (76 atoms): 215 s on 32 vCPUs (AMD EPYC).", "single point in VASP (r²SCAN), 8 runs (74 to 76 atoms): 101 to 892 s each on 32 vCPUs (AMD EPYC, Intel Xeon).", "single points of a free atom or molecule in VASP, in several spin states (r²SCAN), 5 runs (1 to 2 atoms): 33 to 175 s each on 16 vCPUs (AMD EPYC).", "a leg of a r²SCAN trajectory in VASP, 12 runs (76 atoms): 1,157 to 5,704 s each on 32 vCPUs (AMD EPYC, Intel Xeon).", "single points in VASP (r²SCAN, r²SCAN+rVV10, PBEsol, RPBE), 2 runs (74 to 76 atoms): 101 to 325 s each on 32 vCPUs (AMD EPYC).", "single points of a free atom or molecule in VASP, in several spin states (r²SCAN, r²SCAN+rVV10, PBEsol, RPBE) (2 atoms): 115 s on 16 vCPUs (AMD EPYC).", "r²SCAN single point in VASP, with Bader's charges by critic2 (76 atoms): 102 s on 32 vCPUs (AMD EPYC).", "single points in VASP (r²SCAN, HSE06), 2 runs (74 to 76 atoms): 722 to 1,266 s each on 32 vCPUs (AMD EPYC).", "single points of a free atom or molecule in VASP, in several spin states (r²SCAN, HSE06) (2 atoms): 75 s on 16 vCPUs (Intel Xeon)."]}